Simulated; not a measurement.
{"formula": "K3FeAs2O6", "space_group": "P-3m1", "property": "altermagnetism and spin splitting", "method": {"name": "r²SCAN+U (U = 2.5 eV on Fe)", "program": "dft", "known_error": "Its classing of a given order agreed with a second analysis for all 137 antiferromagnets in our tests, so it is as sure as the calculated order and structure."}, "notes": ["These values belong to the calculated collinear order, which may well not be the real one, and another order would have others.", "The remaining notes are on the crystal's structure and ground state.", "In our tests on oxides, the gap in r²SCAN with a U missed measured ones by 0.5 eV on average, and was about as often too wide as too narrow.", "r²SCAN+U can choose the wrong magnetic order, or give one to a crystal that really has none."], "values": {"is_altermagnet": false, "largest_spin_moment_within_a_sphere_μB": 4.04}, "structure": {"cell": {"a": 5.609, "c": 6.875}, "sites": [["K", "1a", 0, 0, 0], ["K", "2d", "1/3", "2/3", 0.3324], ["Fe", "1b", 0, 0, 0.5], ["As", "2d", "1/3", "2/3", 0.7884], ["O", "6i", 0.1702, 0.8298, 0.6772]], "relaxed_in": "r²SCAN+U (U = 2.5 eV on Fe)", "starting_structure": "a calculated one from the Alexandria database"}, "ground_state": {"method": "r²SCAN+U", "program": "dft", "energy_above_hull_meV_per_atom": 32, "magnetic_order": "antiferromagnetic"}, "notes_on_the_results": {"notes": ["In the calculated order, spins are opposed in 2/3 of the Fe–Fe pairs at 5.61 Å and in none at 6.87 Å. The real crystal's pattern can be another.", "It isn't an altermagnet, since a translation takes one spin's atoms to the other's, which makes the two spins' bands the same at every k-point. None of the orders that were searched is one."]}}